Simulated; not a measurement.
{"formula": "AlSb", "crystal": "AlSb", "space_group": "F-43m", "property": "how much a point defect lowers the lattice thermal conductivity", "of": {"defect": "Ge on Al's site", "site": "4a (0, 0, 0)", "charge": -1, "unpaired_electrons": 0, "guest's_distance_from_that_site_in_r²SCAN_Å": 1.72, "masses_amu": {"Ge": 72.6, "Al": 27.0}, "1e20_per_cm3_as_percent_of_the_atoms": 0.3}, "series": ["Defects on Al's site in AlSb, at a charge of −1, as scatterers of heat", "Ge on Al's site in AlSb, at each charge, as a scatterer of heat", "Ge on Al's site in different crystals, at a charge of −1, as a scatterer of heat"], "method": {"programs": "VASP 6.6.1 for the forces, phono3py 4.13 for three-phonon scattering and the Boltzmann equation, FourPhonon 1.3 for four-phonon scattering, and our own scripts for the sum over the three lowest branches, isotope scattering (by Tamura's formula), relaxations, force constants and T-matrix", "steps": ["The defect's spin and starting structure were taken from a separate search of ours in VASP, among several structures.", "It was relaxed in r²SCAN in supercells of 64 and 216 sites, and from r²SCAN's structure in HSE06 and in PBEsol in 64, each at that method's own lattice constants, in a uniform background charge. Since one k-point can distort a defect in the small supercell, r²SCAN relaxed it there with 4 symmetric ones, and the force that one alone then leaves was taken out of the other two methods' relaxations. Its distances and stretching constants are given for the large supercell in r²SCAN, and for the small one in the other two.", "In each of those, force constants were calculated for the guest and its first neighbours, and for any far-moved or spin-bearing atoms and their neighbours, by moves of ±0.02 Å, with symmetry used for equivalent atoms. In r²SCAN's small supercell that was done for the nearest 20 atoms, out to about the second neighbours, and every method takes the outer ones' part from there. HSE06 and PBEsol take the change from the small supercell to the large one from r²SCAN. Further out, to about 12 Å, the change in the force constants comes from the defect's strain and the pure crystal's third-order constants.", "Each phonon's rate of scattering is the T-matrix's, which holds to all orders for one defect in an endless crystal (after Mingo and others, 2010). It's averaged over the defect's orientations, multiplied by the concentration, and added to the phonon's other rates. A rate that is given for a frequency is a weighted mean over the phonons within about 12% of it, each scaled to it as the fourth power (or within about 20% and as the square, for the pure crystal's). So near a sharp resonance it can be far from the rate at that very frequency. Mass and bonds interfere, so their separate parts don't add up to the whole. A resonance here is a frequency at which one scattering channel's phase shift rises through an odd multiple of π/2, where that channel scatters as strongly as it can. It may be sharp or very broad, and is counted only if the shift goes on by at least 0.1π before it falls back. The shifts are found with the crystal's spectrum smoothed over about 0.2% of its highest frequency, so a resonance that needs a sharper feature of that spectrum, such as a flat band's edge, isn't counted. In 200 tests on coarser grids of frequencies and wavevectors, 96% gave the same result within 3%. In the others the lowest resonance moved by up to 60%, or was found on only one grid.", "The pure crystal was relaxed in each method, at 0 K and with no thermal expansion. HSE06's was relaxed in r²SCAN with the hybrid's change in the forces and stress added, as found in a supercell of 64 atoms.", "Its harmonic force constants come from moving each atom by ±0.02 Å, in r²SCAN in a supercell of 216 atoms. HSE06's and PBEsol's are those, plus the method's own difference from r²SCAN in 64 atoms. Each supercell has one k-point, away from Γ, and a cutoff of 420 eV. The dipoles' long-range part has VASP's Born charges in PBEsol, and the electronic permittivity in r²SCAN from our DFT code. It's multiplied by 1.05 in HSE06 and 0.91 in PBEsol, as fitted to their distant force constants.", "Its third- and fourth-order constants were fitted to the forces in small, randomly shaken supercells, in r²SCAN and in PBEsol. HSE06 has no fit of its own. It takes r²SCAN's, with the third order multiplied by 1.04, the ratio of the two methods' cubic forces in one shaken supercell.", "The conductivity is the lattice's alone, with three-phonon, four-phonon and natural isotope scattering, and is a mean over directions unless one is named. Relaxation times were summed over a mesh of 29,791 wavevectors, except in the three lowest branches, which our own script summed over 6,000 distinct ones that crowd towards Γ. There the three- and four-phonon rates are interpolated, with the three-phonon ones near Γ calculated on meshes two and four times as fine. For longer waves than were calculated, both are taken to fall as the square of the frequency. What the full solution of the Boltzmann equation adds to the relaxation times' result was taken from a mesh of 9,261 wavevectors, and the tunnelling between branches was added."], "known_error": "This method missed our pass mark against measurements at 300 K. For 11 impurities that give few free carriers, r²SCAN's added thermal resistivity is typically off by a factor of 1.6, either way, where the mark was 1.5. The worst three are off by 2.5 to 3, and the conductivity itself typically by 22%. Of 21 pairs of their samples that differ clearly, 15 are in the right order. A twelfth impurity gave no result. It's much worse for dopants that give free carriers. For five in Si, 3C-SiC and GaN, the measured added resistivity is typically four times r²SCAN's, and can be far more, probably because the carriers' own scattering is left out. So these values aren't those of a crystal with that many free carriers. The change in the force constants is cut off beyond the nearest atoms, in every method alike. Against r²SCAN's own forces for a frozen sound wave, on ten dopants, that put the bonds' part of the scattering off by about 10% in the middle of the acoustic band, and by a typical factor of 1.5 (2.7 at worst) at the lowest frequencies tested, either way. Against published calculations of 12 defects, r²SCAN's added resistivity is within 40% for nine. For three shallow dopants it's about two to four times smaller than theirs, which we haven't explained."}, "results": {"r²SCAN": {"mean_conductivity_at_300_K_without_free_carriers_W_per_m_K": {"pure": 62.6, "1e17 per cm³": 62.2, "1e18 per cm³": 58.9, "1e19 per cm³": 42.3, "1e20 per cm³": 18.1, "1e21 per cm³": 6.37}, "defects_per_cm3_that_lower_it_by": {"a tenth": 1.8e+18, "half": 2.6e+19}, "with_1e20_defects_per_cm3": {"fall_at_300_K_percent": 71, "added_thermal_resistivity_at_300_K_m_K_per_kW": 39, "conductivity_at_300_K_with_part_of_the_scattering_W_per_m_K": {"the change of mass alone": 47.4, "the change of the bonds alone": 18.3}, "other_conductivities_W_per_m_K": {"at 200 K": {"pure": 104, "with_defects": 24.0}, "at 400 K": {"pure": 42.9, "with_defects": 14.8}, "at 600 K": {"pure": 25.1, "with_defects": 11.1}, "with boundaries that limit free paths to 20 nm, at 300 K": {"pure": 6.33, "with_defects": 3.83}, "with boundaries that limit free paths to 100 nm, at 300 K": {"pure": 17.9, "with_defects": 6.78}, "with boundaries that limit free paths to 1000 nm, at 300 K": {"pure": 42.6, "with_defects": 11.0}}, "below_which_half_of_the_heat_is_carried_by_relaxation_times_at_300_K": {"frequency_THz": {"pure": 1.9}, "free_path_nm": {"pure": 350}}, "mean_scattering_rates_of_phonons_at_300_K_per_ns": {"0.5 THz": {"by_their_mass_alone": 0.0099, "in_the_pure_crystal": 1.5}, "1 THz": {"by_their_mass_alone": 0.23}, "1.5 THz": {"by_their_mass_alone": 3.4, "in_the_pure_crystal": 8.6}, "2 THz": {"by_their_mass_alone": 12, "in_the_pure_crystal": 19}, "3 THz": {"by_their_mass_alone": 7.0, "in_the_pure_crystal": 14}}}, "lowest_resonance": {"frequency_THz": 1.5}, "the_guest's_neighbours": [{"to": "3 Sb", "distance_Å": 2.7, "stretching_constant_eV_per_Å2": 5.0}, {"to": "3 Al", "distance_Å": 3.15, "stretching_constant_eV_per_Å2": 0.5}, {"to": "1 Sb", "distance_Å": 4.11, "stretching_constant_eV_per_Å2": 0.2}], "Al's_neighbours_in_the_pure_crystal": [{"to": "4 Sb", "distance_Å": 2.68, "stretching_constant_eV_per_Å2": 5.0}], "principal_stiffnesses_against_moving_that_atom_alone_eV_per_Å2": {"Ge": [3.9, 7.8, 7.8], "Al in the pure crystal": [8.2, 8.2, 8.2]}}, "PBEsol": {"mean_conductivity_at_300_K_without_free_carriers_W_per_m_K": {"pure": 40.7, "1e17 per cm³": 40.5, "1e18 per cm³": 39.0, "1e19 per cm³": 30.6, "1e20 per cm³": 15.2, "1e21 per cm³": 5.78}, "defects_per_cm3_that_lower_it_by": {"a tenth": 2.8e+18, "half": 4.5e+19}, "with_1e20_defects_per_cm3": {"fall_at_300_K_percent": 63, "added_thermal_resistivity_at_300_K_m_K_per_kW": 41, "conductivity_at_300_K_with_part_of_the_scattering_W_per_m_K": {"the change of mass alone": 34.1, "the change of the bonds alone": 15.3}, "other_conductivities_W_per_m_K": {"at 200 K": {"pure": 68.7, "with_defects": 20.7}, "at 400 K": {"pure": 28.0, "with_defects": 12.2}, "at 600 K": {"pure": 16.6, "with_defects": 8.84}, "with boundaries that limit free paths to 20 nm, at 300 K": {"pure": 5.02, "with_defects": 3.18}, "with boundaries that limit free paths to 100 nm, at 300 K": {"pure": 12.2, "with_defects": 5.41}, "with boundaries that limit free paths to 1000 nm, at 300 K": {"pure": 25.9, "with_defects": 9.01}}, "below_which_half_of_the_heat_is_carried_by_relaxation_times_at_300_K": {"frequency_THz": {"pure": 1.3}, "free_path_nm": {"pure": 400}}, "mean_scattering_rates_of_phonons_at_300_K_per_ns": {"0.5 THz": {"by_their_mass_alone": 0.012, "in_the_pure_crystal": 1.7}, "1 THz": {"by_their_mass_alone": 0.33, "in_the_pure_crystal": 3.1}, "1.5 THz": {"by_their_mass_alone": 6.6, "in_the_pure_crystal": 17}, "2 THz": {"by_their_mass_alone": 9.2, "in_the_pure_crystal": 35}, "3 THz": {"by_their_mass_alone": 2.3, "in_the_pure_crystal": 35}}}, "the_guest's_neighbours": [{"to": "3 Sb", "distance_Å": 2.71, "stretching_constant_eV_per_Å2": 4.8}, {"to": "3 Al", "distance_Å": 3.12, "stretching_constant_eV_per_Å2": 0.7}, {"to": "1 Sb", "distance_Å": 4.04, "stretching_constant_eV_per_Å2": 0.2}], "Al's_neighbours_in_the_pure_crystal": [{"to": "4 Sb", "distance_Å": 2.67, "stretching_constant_eV_per_Å2": 5.0}], "principal_stiffnesses_against_moving_that_atom_alone_eV_per_Å2": {"Ge": [3.8, 7.6, 7.6], "Al in the pure crystal": [7.9, 7.9, 7.9]}}}, "structure": {"host": {"cell_in_Å": {"r²SCAN": {"a": 6.184}, "PBEsol": {"a": 6.169}}, "sites_in_r²SCAN": [["Al", "4a", 0.0, 0.0, 0.0], ["Sb", "4c", 0.25, 0.25, 0.25]], "starting_structure": "a measured one from the Crystallography Open Database"}, "the_guest's_place_in_r²SCAN_as_fractions_of_the_cell": [0.84, 0.84, 0.84], "nearby_atoms_in_r²SCAN_in_Å_from_the_guest_with_x_along_a_and_y_in_the_plane_of_a_and_b": [["Ge", 0.0, 0.0, 0.0], ["Sb", -0.57, -0.57, 2.58], ["Sb", -0.57, 2.58, -0.57], ["Sb", 2.58, -0.57, -0.57], ["Al", -2.11, -2.11, 1.02], ["Al", -2.11, 1.02, -2.11], ["Al", 1.02, -2.11, -2.11], ["Sb", -3.65, -0.56, -0.55], ["Sb", -0.56, -3.65, -0.55], ["Sb", -0.56, -0.56, -3.65], ["Sb", 2.37, 2.37, 2.37], ["Al", 1.03, 4.09, -2.09], ["Al", 1.03, -2.09, 4.09], ["Al", 4.09, -2.09, 1.03], ["Al", 4.09, 1.03, -2.09], ["Al", -2.09, 4.09, 1.03], ["Al", -2.09, 1.03, 4.09]]}, "notes": {"on all the methods": ["These values are for this defect alone, spread at random, with no clusters or precipitates. The higher concentrations may be far more than the crystal can dissolve.", "A charged defect comes with free carriers or with other defects that balance its charge, and their own scattering is left out, as is any heat that carriers conduct. For a shallow dopant, the free carriers can scatter more than the dopant does.", "The charge's pull on the ions is included only within the supercell. In 16 tests in r²SCAN, carrying it on to 11 Å by Coulomb's law typically raised the added resistivity by about 10% (from −4 to +21%), so it's probably a little low here, unless other charges screen that pull. The rates at the lowest frequencies typically rose by half, and at most nearly threefold, while some others fell. In 56 more tests it moved the lowest resonance by over 10% in about a tenth, and at most by a factor of two.", "In r²SCAN the guest has moved 1.7 Å off the site of the Al that it replaces, so it isn't a plain substitution, and is more like an interstitial beside a vacancy.", "Spin–orbit coupling is left out.", "In r²SCAN, the added resistivity at 1e20 per cm³ changes by 1.2% without the finest mesh of wavevectors, by relaxation times, and by 1.1% if the second neighbours' own force constants come from the strain alone.", "In the small supercell, one k-point leaves a force of up to 0.10 eV/Å in r²SCAN on the structure that was relaxed with several. So the defect feels its periodic images strongly there, and the other methods' differences from r²SCAN are less sure.", "The pure crystal's own force constants and scattering rates were calculated once beforehand, in 218 core-hours, which the runs below leave out.", "VASP prints its BRMIX warning once in a charged cell's first, rough run, since that starts from neutral atoms' density. That one is harmless."], "on r²SCAN": ["Left free, it lost some of the symmetry of r²SCAN's structure in the small supercell, but gained only 5 meV by that. The single k-point lacks that symmetry too and is the likely cause, so it was relaxed again with the symmetry held, and that is the structure used."], "on PBEsol": ["Left free, it lost some of the symmetry of r²SCAN's structure in the small supercell, but gained only 1 meV by that. The single k-point lacks that symmetry too and is the likely cause, so it was relaxed again with the symmetry held, and that is the structure used."]}, "run_times": ["r²SCAN relaxation in VASP, 16 runs (64 to 216 atoms): 521 to 2,333 s each on 32 vCPUs (AMD EPYC, Intel Xeon).", "r²SCAN relaxation in VASP (64 atoms): 57 s on 16 vCPUs (AMD EPYC).", "r²SCAN force constants in VASP (64 atoms): 1,303 s on 16 vCPUs (Intel Xeon).", "the change in the force constants, and the supercell's stability, 4 runs: 1 to 2 s each on 4 vCPUs (AMD EPYC).", "r²SCAN force constants in VASP, 4 runs (216 atoms): 1,455 to 1,960 s each on 32 vCPUs (AMD EPYC).", "the T-matrix, and the Boltzmann equation in phono3py, 3 runs: 296 to 359 s each on 16 vCPUs (AMD EPYC, Intel Xeon).", "the scattering's phase shifts, for any resonances, 3 runs: 62 to 90 s each on 16 vCPUs (AMD EPYC, Intel Xeon).", "HSE06 relaxation in VASP (64 atoms): 502 s on 16 vCPUs (Intel Xeon).", "HSE06 force constants in VASP, 2 runs (64 atoms): 827 to 1,933 s each on 16 vCPUs (AMD EPYC, Intel Xeon).", "PBEsol relaxation in VASP, 2 runs (64 atoms): 127 to 130 s each on 16 vCPUs (AMD EPYC, Intel Xeon).", "PBEsol force constants in VASP (64 atoms): 468 s on 16 vCPUs (AMD EPYC)."]}